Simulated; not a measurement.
{"formula": "CuMo3S4", "space_group": "P-1", "property": "plasma frequency and Fermi velocity", "method": {"name": "r²SCAN", "program": "The DFT code and BoltzTraP2 26.3.1", "known_error": "In our tests on 28 metals, its plasma frequencies missed the measured ones by 13% in the median and were mostly too high, most of all in the magnets Fe and FeSn, at 1.7 and 2.6 times the measured."}, "notes": ["BoltzTraP2 interpolated the bands from 1102 irreducible k-points. The sums over the Fermi surface are at 300 K, without spin–orbit coupling. The plasma frequency is Drude's, unscreened. All electrons are taken to have one mean free path λ, which isn't calculated. Correlations that make electrons heavier are left out."], "values": {"plasma_frequency_eV": 1.75, "rms_fermi_velocity_1e5_m_per_s": 1.81, "resistivity_times_mean_free_path_1e-16_ohm_m2": 31.0, "lowest_plasma_frequency_eV": 1.58, "highest_plasma_frequency_eV": 1.85, "resistivity_times_mean_free_path_along_best_axis_1e-16_ohm_m2": 27.9, "resistivity_times_mean_free_path_along_worst_axis_1e-16_ohm_m2": 38.0}, "structure": {"cell": {"a": 6.455, "b": 6.578, "c": 6.556, "alpha": 97.43, "beta": 96.84, "gamma": 92.54}, "sites": [["Cu", "2i", 0.1586, 0.4062, 0.4399], ["Mo", "2i", 0.2253, 0.0444, 0.9069], ["Mo", "2i", 0.4071, 0.7232, 0.035], ["Mo", "2i", 0.4569, 0.0995, 0.2794], ["S", "2i", 0.1395, 0.885, 0.2141], ["S", "2i", 0.2034, 0.698, 0.6906], ["S", "2i", 0.2716, 0.3779, 0.1192], ["S", "2i", 0.3703, 0.2155, 0.6397]], "relaxed_in": "r²SCAN", "starting_structure": "a calculated one from the Materials Cloud three-dimensional crystals database, as copied in the data set Massive Atomic Diversity"}, "ground_state": {"method": "r²SCAN", "program": "dft", "energy_above_hull_meV_per_atom": 24, "magnetic_order": "none"}, "notes_on_the_results": {"notes": ["The plasma frequency is 1.85 eV at 40° from a, 1.81 at 38° from the normal to the ac plane and 1.58 at 13° from c, with a root mean square of 1.75.", "The resistivity times λ is 27.9 × 10⁻¹⁶ Ω m² at 29° from b, 29.0 at 29° from the normal to the bc plane and 38.0 at 12° from c, with a harmonic mean of 31.0."]}, "run_times": {"this_property": ["r²SCAN single point with band energies, 5 runs (16 atoms, 180 k-points): from 20 s (bands at 141 k-points) to 59 s (bands at 1,102 k-points) on 16 vCPUs (AMD EPYC), summing to 2.6 min.", "BoltzTraP2, band interpolation and Boltzmann transport, 3 runs (16 atoms, 5 bands): from 3 s (141 irreducible k-points) to 6 s (1,102 irreducible k-points) on 4 vCPUs (AMD EPYC), summing to 12 s.", "Together these used 42 vCPU-minutes."]}}